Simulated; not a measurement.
{"formula": "Ba2PoF8", "space_group": "Imm2", "property": "relaxed structure and formation energy", "method": {"name": "r²SCAN", "program": "our DFT code", "known_error": "On oxides and halides in our tests, it missed measured formation enthalpies by 0.07 eV per atom and volumes by 1% on average."}, "notes": ["The values with spin–orbit coupling rest on a further run, with no atom moved. All the others leave it out. In our tests on six compounds, our DFT code and VASP differed by 0.01 eV per atom on average in the coupling's effect on the formation energy.", "The hull is built from a list of measured and predicted phases of these elements, in the same method. Most of those were relaxed by a learned potential and then loosely by DFT, which in a few left the potential's cell as it was.", "Without spin–orbit coupling, which lowers free atoms of Tl, Pb, Bi and Po, the cohesive energy is too high.", "The density takes Po's mass number as 209.", "A label such as F1 counts that element's sites, in the structure's order.", "The formation energy is relative to bcc Ba, simple cubic Po and F₂ molecules.", "Nearly all the compounds of Po from which the hull is built are copies of like elements' compounds, so a missing competing phase is likelier than usual.", "Polonium has no stable isotope, so this crystal is radioactive.", "Without spin–orbit coupling, the gap in r²SCAN of a compound of Pb, Bi or Po can be far wider than the real one, as it is in PbTe and Bi₂Te₃.", "With spin–orbit coupling a gap in r²SCAN is usually too narrow, so it needn't be nearer the real one than the gap without."], "values": {"formation_energy_eV_per_atom": -3.398, "energy_above_hull_meV_per_atom": 5, "cohesive_energy_eV_per_atom": 4.6, "band_gap_eV": 5.37, "gap_is_direct": false, "least_direct_gap_eV": 5.6, "density_g_per_cm3": 6.32, "volume_Å3_per_atom": 15.18, "magnetic_order": "none", "formation_energy_with_spin_orbit_eV_per_atom": -3.321, "band_gap_with_spin_orbit_eV": 4.27, "least_direct_gap_with_spin_orbit_eV": 4.32, "dimensions_of_bonding": 3, "is_polar": true, "nearest_neighbours_Å": {"Po–F": 2.12, "Ba–F": 2.63}, "neighbours": {"Ba": "12 F at 2.63 to 3.17 Å [BaF₁₂ anticuboctahedron]", "Po": "8 F (2 at 2.12, 4 at 2.31 and 2 at 2.32 Å)", "F1": "1 Po at 2.12 Å and 2 Ba at 2.63 Å", "F2": "1 Po at 2.32 Å and 4 Ba (1 at 2.73, 2 at 3.01 and 1 at 3.17 Å)", "F3": "1 Po at 2.31 Å and 3 Ba (1 at 2.74, 1 at 2.81 and 1 at 2.87 Å)"}, "shortest_distances_of_other_pairs_Å": {"Ba–Po": 3.92}, "lowest_mixture_of_other_formulas": [{"formula": "BaPoF6", "space_group": "P-1", "share_of_atoms": 0.727, "formation_energy_eV_per_atom": -3.11, "structure_is_by_analogy": true}, {"formula": "BaF2", "space_group": "Fm-3m", "share_of_atoms": 0.273, "formation_energy_eV_per_atom": -4.183, "structure_is_from": "the Materials Project"}], "energy_above_that_mixture_meV_per_atom": 5}, "structure": {"cell": {"a": 5.985, "b": 12.101, "c": 4.611}, "sites": [["Ba", "4d", 0, 0.316, 0], ["Po", "2a", 0, 0, 0.1851], ["F", "4c", 0.2652, 0, 0.4885], ["F", "4d", 0, 0.165, 0.4391], ["F", "8e", 0.2487, 0.1259, 0.993]], "relaxed_in": "r²SCAN", "before_relaxation": {"source": "a guess, made by putting other elements into another crystal's structure, with its cell estimated from like compounds, by learned potentials and a fit to DFT's volumes", "space_group": "Cm", "cell": {"a": 6.906, "b": 15.258, "c": 4.352, "beta": 128.81}, "sites": [["Ba", "4b", 0, 0.1746, 0], ["Po", "2a", 0.4873, 0, 0.0412], ["F", "2a", 0.2172, 0, 0.1438], ["F", "2a", 0.6772, 0, 0.6517], ["F", "4b", 0.0006, 0.2732, 0.499], ["F", "4b", 0.2796, 0.4047, 0.2798], ["F", "4b", 0.2898, 0.1255, 0.7931]]}}, "notes_on_the_results": {"notes": ["DFT reaches this structure both by itself and after a learned potential has taken the relaxation's first steps. No distortion of lower symmetry was looked for, except any that an order of spins or orbitals brings, so the crystal may be unstable against one.", "The crystal's relaxation began in space group Cm with 11 atoms in the primitive cell, and ended within 0.03 Å of the higher symmetry of space group Imm2.", "Through its 12 F, Ba shares faces with 6 Ba and 3 Po, an edge with 1 Ba, and corners with 2 Ba and 3 Po. Through its 8 F, Po shares faces with 6 Ba, and corners with 6 Ba.", "Another structure of this formula, one built by analogy with a form of Ba₂PbF₈, in space group Imm2 too but with its atoms arranged differently, lies 14 meV per atom above the crystal.", "No moments survive from a start with parallel spins.", "The band gap is indirect, from a point near k = (0.33, 1, 0) to a point near k = (0, 0.96, 0.43). The least direct gap lies at a point near k = (0, 1, 0.34). Here k is in the reciprocal axes of the conventional cell."]}, "run_times": {"relaxation_and_ground_state": ["The learned potential PET-MAD, first guess at the structure, which DFT may not use (11 atoms): 15 s on 4 vCPUs (Intel Xeon).", "Our DFT code, r²SCAN single point, 4 runs (11 atoms): from 17 s (48 k-points) to 79 s (60 k-points, spin-polarised) on 4 vCPUs (Intel Xeon), summing to 3.4 min.", "Our DFT code, r²SCAN relaxation, unconverged, 2 runs (11 atoms, 48 k-points): 8.1 min (30 steps) and 8.5 min (31 steps) on 4 vCPUs (Intel Xeon).", "Our DFT code, r²SCAN relaxation, 4 runs (11 atoms): from 27 s (36 k-points, 2 steps) to 3.3 min (36 k-points, 15 steps) on 4 vCPUs (Intel Xeon), summing to 7.4 min.", "Our DFT code, r²SCAN single point with band energies, 3 runs (11 atoms, 72 k-points): from 30 s (bands at 34 k-points) to 47 s (bands at 79 k-points) on 4 vCPUs (Intel Xeon), summing to 1.8 min.", "Our DFT code, r²SCAN+SOC single point with band energies, 2 runs (11 atoms, 48 k-points): 17 s (bands at 11 k-points) and 2.1 min (with a search for the band edges over many further k-points) on 16 vCPUs (Intel Xeon).", "Together these used 2.6 vCPU-hours."]}}